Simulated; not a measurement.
{"material": "Hg₀.₁₈₇₅Mg₀.₈₁₂₅Se/GaP₀.₁₈₇₅Sb₀.₈₁₂₅ on InP(110)", "family": "junctions between semiconductors of different families", "design": {"substrate": "InP", "face": "110", "first": "Hg0.1875Mg0.8125Se", "second": "GaP0.1875Sb0.8125"}, "junction": "Hg₀.₁₈₇₅Mg₀.₈₁₂₅Se/GaP₀.₁₈₇₅Sb₀.₈₁₂₅ on InP(110)", "substrate": "InP", "face": "110", "method": "VASP. Each layer is strained to the substrate's lattice and relaxed in r²SCAN+rVV10. Its band edges are HSE06's, plus the shift that spin–orbit coupling gives the valence edge in r²SCAN. A superlattice of the two, relaxed in r²SCAN, lines them up. An alloy's conduction edge is the centre of its lowest unfolded valley. Its valence edge comes from the centre of its cell's three top levels, split again by the standard three-band formula, with its parents' calculated splitting under this strain and the cell's own strength of spin–orbit coupling.", "check_against_measurements": {"summary": "Against 14 measured junctions between families, the barrier for holes missed by 0.38 eV on average and by up to 0.75. Ten have germanium or its tin alloy as one side, six of them from one laboratory, and all ten steps came out too large in size. Only two join a III–V to a II–VI, and both came out about 0.2 eV too small. The other two, with silicon and copper chloride, came out 0.6 eV too small, and silicon-rich layers were left out of these rules after that was seen. Ten were measured on (001), where the offset depends on the interface's make-up, and all were calculated on (110). Barriers for electrons missed by 0.34 on average, their changes were no better than predicting none, and the gaps weren't scored.", "properties": {"barrier for holes": {"bar": "missed, with values 0.38 eV off on average against a bar of 0.34, though its error in a change is 0.17 where predicting no change has 0.49", "least_change_taken_as_resolved": "0.65 eV"}}, "failed": {"barrier for electrons": "an error in a change of 0.34 eV, against a bar of 0.17 and 0.33 for predicting no change"}}, "limits": "The atoms are at rest and the interfaces abrupt. Each layer is taken as coherent and uniform, whether or not it could be grown so. This method's gaps are mostly too small, by up to about 0.3 eV in cubic III–V compounds, 0.5 in cubic II–VI ones and 0.9 in ZnO, so it can close a narrow gap that is really open. Real interfaces between families mix and dope each other, which is left out. Against the centre of the top levels in cells of 256 atoms, in r²SCAN without spin–orbit coupling, an alloy's valence edge was mostly within 0.04 eV, but up to 0.12 too low in alloys of very unlike anions, whose highest, partly localised level lay up to 0.18 above it. The small cell also mixes the valleys, so the conduction edge can lie 0.3 eV above the cell's lowest level, and is then uncertain by about 0.1.", "definition": "A barrier is the step in energy that a carrier meets in passing from the first layer into the second, as the mean of the superlattice's two interfaces. For electrons it is the second layer's conduction edge less the first's, and for holes the first layer's valence edge less the second's.", "barriers_eV": {"HSE06": {"electrons": 0.255, "holes": -1.861}, "HSE06 with spin–orbit coupling": {"electrons": 0.255, "holes": -1.95}}, "alignment_as_calculated": "of type II, with electrons in the first layer and holes in the second, whose edges lie 0.51 eV apart (within the method's error of touching), though its smaller barrier is near enough to zero for the method's error to change the type", "first_layer": {"material": "Hg0.1875Mg0.8125Se", "cell": "one special quasirandom structure of 32 atoms", "unstrained_a_by_Vegards_law_A": 5.977, "mean_strain_in_plane_percent": -1.54, "strain_along_growth_axis_percent": 1.37, "mean_tensile_stress_in_plane_GPa": -1.2, "mean_bond_lengths_A": {"Hg–Se": 2.66, "Mg–Se": 2.555}, "band_gap_eV": {"HSE06": 2.543, "HSE06 with spin–orbit coupling": 2.463}, "HSE06_valleys_above_conduction_edge_eV": {"Γ": [0.0], "X": [1.41, 1.41, 1.34], "Δ": [1.57, 1.57, 1.49], "L": [1.9, 1.92, 1.71, 1.71]}, "splitting_of_top_two_valence_bands_from_its_parents_under_this_strain_eV": 0.082, "small_cells_own_highest_level_above_the_valence_edge_eV": 0.119, "structure_before_relaxing": {"cell_A": [[8.323, 0.0, 0.0], [0.0, 11.77, 0.0], [0.0, 0.0, 8.532]], "symbols": ["Hg", "Se", "Mg", "Se", "Mg", "Se", "Mg", "Se", "Hg", "Se", "Mg", "Se", "Mg", "Se", "Mg", "Se", "Mg", "Se", "Mg", "Se", "Mg", "Se", "Mg", "Se", "Hg", "Se", "Mg", "Se", "Mg", "Se", "Mg", "Se"], "positions_A": [[0.0, 0.0, 1.066], [0.0, 1.471, 3.199], [2.081, 2.942, 3.199], [2.081, 4.414, 1.066], [0.0, 0.0, 5.332], [0.0, 1.471, 7.465], [2.081, 2.942, 7.465], [2.081, 4.414, 5.332], [0.0, 5.885, 1.066], [0.0, 7.356, 3.199], [2.081, 8.828, 3.199], [2.081, 10.299, 1.066], [0.0, 5.885, 5.332], [0.0, 7.356, 7.465], [2.081, 8.828, 7.465], [2.081, 10.299, 5.332], [4.161, 0.0, 1.066], [4.161, 1.471, 3.199], [6.242, 2.942, 3.199], [6.242, 4.414, 1.066], [4.161, 0.0, 5.332], [4.161, 1.471, 7.465], [6.242, 2.942, 7.465], [6.242, 4.414, 5.332], [4.161, 5.885, 1.066], [4.161, 7.356, 3.199], [6.242, 8.828, 3.199], [6.242, 10.299, 1.066], [4.161, 5.885, 5.332], [4.161, 7.356, 7.465], [6.242, 8.828, 7.465], [6.242, 10.299, 5.332]]}, "structure_after_relaxing": {"cell_A": [[8.323, 0.0, 0.0], [0.0, 11.77, 0.0], [0.0, 0.0, 8.568]], "symbols": ["Hg", "Se", "Mg", "Se", "Mg", "Se", "Mg", "Se", "Hg", "Se", "Mg", "Se", "Mg", "Se", "Mg", "Se", "Mg", "Se", "Mg", "Se", "Mg", "Se", "Mg", "Se", "Hg", "Se", "Mg", "Se", "Mg", "Se", "Mg", "Se"], "positions_A": [[-0.0, 0.019, 1.062], [0.0, 1.488, 3.289], [2.086, 2.943, 3.253], [2.076, 4.272, 1.07], [0.0, -0.025, 5.344], [0.001, 1.486, 7.406], [2.087, 2.946, 7.457], [2.083, 4.412, 5.356], [0.0, 5.93, 1.064], [-0.001, 7.385, 3.289], [2.082, 8.839, 3.238], [2.157, 10.226, 1.084], [-0.0, 5.894, 5.37], [-0.0, 7.413, 7.428], [2.083, 8.88, 7.483], [2.093, 10.298, 5.349], [4.161, 0.039, 1.074], [4.162, 1.452, 3.218], [6.238, 2.943, 3.253], [6.247, 4.272, 1.07], [4.161, 0.032, 5.348], [4.162, 1.446, 7.488], [6.237, 2.946, 7.457], [6.24, 4.411, 5.357], [4.161, 5.919, 1.059], [4.161, 7.372, 3.286], [6.239, 8.84, 3.236], [6.165, 10.227, 1.083], [4.162, 5.894, 5.368], [4.162, 7.402, 7.425], [6.24, 8.88, 7.483], [6.23, 10.298, 5.348]]}}, "second_layer": {"material": "GaP0.1875Sb0.8125", "cell": "one special quasirandom structure of 32 atoms", "unstrained_a_by_Vegards_law_A": 5.983, "mean_strain_in_plane_percent": -1.64, "strain_along_growth_axis_percent": 0.96, "mean_tensile_stress_in_plane_GPa": -2.1, "mean_bond_lengths_A": {"Ga–P": 2.399, "Ga–Sb": 2.615}, "band_gap_eV": {"HSE06": 0.937, "HSE06 with spin–orbit coupling": 0.768}, "HSE06_valleys_above_conduction_edge_eV": {"L": [0.27, 0.28, 0.0, 0.0], "Γ": [0.03], "Δ": [0.4, 0.38, 0.16], "X": [0.48, 0.41, 0.19]}, "splitting_of_top_two_valence_bands_from_its_parents_under_this_strain_eV": 0.123, "small_cells_own_highest_level_above_the_valence_edge_eV": 0.008, "structure_before_relaxing": {"cell_A": [[8.323, 0.0, 0.0], [0.0, 11.77, 0.0], [0.0, 0.0, 8.546]], "symbols": ["Ga", "P", "Ga", "P", "Ga", "Sb", "Ga", "Sb", "Ga", "P", "Ga", "Sb", "Ga", "Sb", "Ga", "Sb", "Ga", "Sb", "Ga", "Sb", "Ga", "Sb", "Ga", "Sb", "Ga", "Sb", "Ga", "Sb", "Ga", "Sb", "Ga", "Sb"], "positions_A": [[0.0, 0.0, 1.068], [0.0, 1.471, 3.205], [2.081, 2.942, 3.205], [2.081, 4.414, 1.068], [0.0, 0.0, 5.341], [0.0, 1.471, 7.477], [2.081, 2.942, 7.477], [2.081, 4.414, 5.341], [0.0, 5.885, 1.068], [0.0, 7.356, 3.205], [2.081, 8.828, 3.205], [2.081, 10.299, 1.068], [0.0, 5.885, 5.341], [0.0, 7.356, 7.477], [2.081, 8.828, 7.477], [2.081, 10.299, 5.341], [4.161, 0.0, 1.068], [4.161, 1.471, 3.205], [6.242, 2.942, 3.205], [6.242, 4.414, 1.068], [4.161, 0.0, 5.341], [4.161, 1.471, 7.477], [6.242, 2.942, 7.477], [6.242, 4.414, 5.341], [4.161, 5.885, 1.068], [4.161, 7.356, 3.205], [6.242, 8.828, 3.205], [6.242, 10.299, 1.068], [4.161, 5.885, 5.341], [4.161, 7.356, 7.477], [6.242, 8.828, 7.477], [6.242, 10.299, 5.341]]}, "structure_after_relaxing": {"cell_A": [[8.323, 0.0, 0.0], [0.0, 11.77, 0.0], [0.0, 0.0, 8.542]], "symbols": ["Ga", "P", "Ga", "P", "Ga", "Sb", "Ga", "Sb", "Ga", "P", "Ga", "Sb", "Ga", "Sb", "Ga", "Sb", "Ga", "Sb", "Ga", "Sb", "Ga", "Sb", "Ga", "Sb", "Ga", "Sb", "Ga", "Sb", "Ga", "Sb", "Ga", "Sb"], "positions_A": [[0.004, 0.138, 1.221], [0.036, 1.515, 3.173], [1.955, 2.959, 3.075], [2.012, 4.408, 1.134], [0.028, 0.171, 5.178], [0.02, 1.481, 7.496], [2.031, 3.107, 7.644], [2.032, 4.387, 5.313], [0.12, 5.889, 1.205], [0.033, 7.302, 3.172], [1.941, 8.713, 3.197], [2.029, 10.287, 1.115], [0.016, 6.011, 5.182], [0.025, 7.29, 7.488], [2.045, 8.882, 7.467], [2.03, 10.289, 5.278], [4.167, -0.03, 1.093], [4.148, 1.503, 3.177], [6.393, 2.839, 3.188], [6.268, 4.409, 1.112], [4.143, 0.014, 5.311], [4.126, 1.504, 7.502], [6.266, 2.994, 7.473], [6.298, 4.404, 5.282], [3.997, 5.741, 1.108], [4.144, 7.31, 3.185], [6.398, 8.677, 3.18], [6.303, 10.282, 1.12], [4.155, 5.858, 5.324], [4.134, 7.313, 7.509], [6.277, 8.84, 7.493], [6.298, 10.29, 5.286]]}}, "superlattice_before_relaxing": {"cell_A": [[8.323, 0.0, 0.0], [0.0, 11.77, 0.0], [0.0, 0.0, 34.221]], "symbols": ["Hg", "Se", "Mg", "Se", "Mg", "Se", "Mg", "Se", "Hg", "Se", "Mg", "Se", "Mg", "Se", "Mg", "Se", "Mg", "Se", "Mg", "Se", "Mg", "Se", "Mg", "Se", "Hg", "Se", "Mg", "Se", "Mg", "Se", "Mg", "Se", "Hg", "Se", "Mg", "Se", "Mg", "Se", "Mg", "Se", "Hg", "Se", "Mg", "Se", "Mg", "Se", "Mg", "Se", "Mg", "Se", "Mg", "Se", "Mg", "Se", "Mg", "Se", "Hg", "Se", "Mg", "Se", "Mg", "Se", "Mg", "Se", "Ga", "P", "Ga", "P", "Ga", "Sb", "Ga", "Sb", "Ga", "P", "Ga", "Sb", "Ga", "Sb", "Ga", "Sb", "Ga", "Sb", "Ga", "Sb", "Ga", "Sb", "Ga", "Sb", "Ga", "Sb", "Ga", "Sb", "Ga", "Sb", "Ga", "Sb", "Ga", "P", "Ga", "P", "Ga", "Sb", "Ga", "Sb", "Ga", "P", "Ga", "Sb", "Ga", "Sb", "Ga", "Sb", "Ga", "Sb", "Ga", "Sb", "Ga", "Sb", "Ga", "Sb", "Ga", "Sb", "Ga", "Sb", "Ga", "Sb", "Ga", "Sb"], "positions_A": [[8.323, 0.019, 1.062], [0.0, 1.488, 3.289], [2.086, 2.943, 3.253], [2.076, 4.272, 1.07], [0.0, 11.745, 5.344], [0.001, 1.486, 7.406], [2.087, 2.946, 7.457], [2.083, 4.412, 5.356], [0.0, 5.93, 1.064], [8.322, 7.385, 3.289], [2.082, 8.839, 3.238], [2.157, 10.226, 1.084], [8.322, 5.894, 5.37], [8.323, 7.413, 7.428], [2.083, 8.88, 7.483], [2.093, 10.298, 5.349], [4.161, 0.039, 1.074], [4.162, 1.452, 3.218], [6.238, 2.943, 3.253], [6.247, 4.272, 1.07], [4.161, 0.032, 5.348], [4.162, 1.446, 7.488], [6.237, 2.946, 7.457], [6.24, 4.411, 5.357], [4.161, 5.919, 1.059], [4.161, 7.372, 3.286], [6.239, 8.84, 3.236], [6.165, 10.227, 1.083], [4.162, 5.894, 5.368], [4.162, 7.402, 7.425], [6.24, 8.88, 7.483], [6.23, 10.298, 5.348], [8.323, 0.019, 9.63], [0.0, 1.488, 11.857], [2.086, 2.943, 11.821], [2.076, 4.272, 9.638], [0.0, 11.745, 13.912], [0.001, 1.486, 15.974], [2.087, 2.946, 16.025], [2.083, 4.412, 13.925], [0.0, 5.93, 9.632], [8.322, 7.385, 11.857], [2.082, 8.839, 11.806], [2.157, 10.226, 9.652], [8.322, 5.894, 13.938], [8.323, 7.413, 15.996], [2.083, 8.88, 16.051], [2.093, 10.298, 13.917], [4.161, 0.039, 9.642], [4.162, 1.452, 11.786], [6.238, 2.943, 11.821], [6.247, 4.272, 9.638], [4.161, 0.032, 13.916], [4.162, 1.446, 16.056], [6.237, 2.946, 16.026], [6.24, 4.411, 13.925], [4.161, 5.919, 9.628], [4.161, 7.372, 11.855], [6.239, 8.84, 11.805], [6.165, 10.227, 9.651], [4.162, 5.894, 13.936], [4.162, 7.402, 15.993], [6.24, 8.88, 16.051], [6.23, 10.298, 13.916], [0.004, 0.138, 18.357], [0.036, 1.515, 20.309], [1.955, 2.959, 20.212], [2.012, 4.408, 18.27], [0.028, 0.171, 22.315], [0.02, 1.481, 24.632], [2.031, 3.107, 24.78], [2.032, 4.387, 22.449], [0.12, 5.889, 18.341], [0.033, 7.302, 20.309], [1.941, 8.713, 20.333], [2.029, 10.287, 18.252], [0.016, 6.011, 22.319], [0.025, 7.29, 24.625], [2.045, 8.882, 24.603], [2.03, 10.289, 22.414], [4.167, 11.74, 18.23], [4.148, 1.503, 20.313], [6.393, 2.839, 20.325], [6.268, 4.409, 18.248], [4.143, 0.014, 22.448], [4.126, 1.504, 24.638], [6.266, 2.994, 24.609], [6.298, 4.404, 22.418], [3.997, 5.741, 18.245], [4.144, 7.31, 20.322], [6.398, 8.677, 20.316], [6.303, 10.282, 18.257], [4.155, 5.858, 22.461], [4.134, 7.313, 24.645], [6.277, 8.84, 24.63], [6.298, 10.29, 22.422], [0.004, 0.138, 26.9], [0.036, 1.515, 28.852], [1.955, 2.959, 28.754], [2.012, 4.408, 26.813], [0.028, 0.171, 30.857], [0.02, 1.481, 33.175], [2.031, 3.107, 33.323], [2.032, 4.387, 30.992], [0.12, 5.889, 26.884], [0.033, 7.302, 28.851], [1.941, 8.713, 28.876], [2.029, 10.287, 26.794], [0.016, 6.011, 30.861], [0.025, 7.29, 33.167], [2.045, 8.882, 33.146], [2.03, 10.289, 30.957], [4.167, 11.74, 26.772], [4.148, 1.503, 28.856], [6.393, 2.839, 28.867], [6.268, 4.409, 26.791], [4.143, 0.014, 30.99], [4.126, 1.504, 33.181], [6.266, 2.994, 33.152], [6.298, 4.404, 30.961], [3.997, 5.741, 26.787], [4.144, 7.31, 28.864], [6.398, 8.677, 28.859], [6.303, 10.282, 26.799], [4.155, 5.858, 31.003], [4.134, 7.313, 33.188], [6.277, 8.84, 33.172], [6.298, 10.29, 30.965]]}, "superlattice_after_relaxing": {"cell_A": [[8.323, 0.0, 0.0], [0.0, 11.77, 0.0], [0.0, 0.0, 34.221]], "symbols": ["Hg", "Se", "Mg", "Se", "Mg", "Se", "Mg", "Se", "Hg", "Se", "Mg", "Se", "Mg", "Se", "Mg", "Se", "Mg", "Se", "Mg", "Se", "Mg", "Se", "Mg", "Se", "Hg", "Se", "Mg", "Se", "Mg", "Se", "Mg", "Se", "Hg", "Se", "Mg", "Se", "Mg", "Se", "Mg", "Se", "Hg", "Se", "Mg", "Se", "Mg", "Se", "Mg", "Se", "Mg", "Se", "Mg", "Se", "Mg", "Se", "Mg", "Se", "Hg", "Se", "Mg", "Se", "Mg", "Se", "Mg", "Se", "Ga", "P", "Ga", "P", "Ga", "Sb", "Ga", "Sb", "Ga", "P", "Ga", "Sb", "Ga", "Sb", "Ga", "Sb", "Ga", "Sb", "Ga", "Sb", "Ga", "Sb", "Ga", "Sb", "Ga", "Sb", "Ga", "Sb", "Ga", "Sb", "Ga", "Sb", "Ga", "P", "Ga", "P", "Ga", "Sb", "Ga", "Sb", "Ga", "P", "Ga", "Sb", "Ga", "Sb", "Ga", "Sb", "Ga", "Sb", "Ga", "Sb", "Ga", "Sb", "Ga", "Sb", "Ga", "Sb", "Ga", "Sb", "Ga", "Sb", "Ga", "Sb"], "positions_A": [[8.322, 0.07, 0.944], [0.008, 1.312, 3.357], [2.083, 2.77, 3.264], [2.104, 4.205, 1.114], [0.005, 11.58, 5.411], [0.005, 1.314, 7.482], [2.097, 2.765, 7.517], [2.088, 4.207, 5.401], [-0.002, 5.899, 0.954], [8.325, 7.171, 3.362], [2.072, 8.623, 3.307], [2.11, 10.118, 1.189], [8.327, 5.677, 5.423], [8.324, 7.211, 7.483], [2.083, 8.675, 7.507], [2.084, 10.117, 5.395], [4.165, -0.138, 1.245], [4.159, 1.286, 3.349], [6.246, 2.748, 3.293], [6.226, 4.204, 1.168], [4.161, -0.178, 5.446], [4.161, 1.263, 7.562], [6.229, 2.754, 7.494], [6.239, 4.212, 5.399], [4.172, 5.98, 0.987], [4.164, 7.201, 3.396], [6.256, 8.628, 3.3], [6.216, 10.113, 1.167], [4.162, 5.682, 5.428], [4.163, 7.204, 7.484], [6.242, 8.678, 7.514], [6.242, 10.12, 5.395], [8.324, -0.133, 9.72], [-0.003, 1.306, 11.975], [2.095, 2.748, 11.872], [2.078, 4.092, 9.707], [0.011, 11.597, 14.068], [0.048, 1.416, 16.134], [2.069, 3.002, 16.23], [2.089, 4.221, 13.97], [0.005, 5.766, 9.713], [8.32, 7.231, 11.946], [2.081, 8.684, 11.786], [2.155, 10.057, 9.654], [8.333, 5.677, 13.984], [8.355, 7.137, 16.127], [2.07, 8.654, 15.945], [2.086, 10.137, 13.889], [4.161, -0.141, 9.698], [4.164, 1.255, 11.851], [6.23, 2.747, 11.796], [6.248, 4.105, 9.656], [4.151, -0.147, 13.993], [4.108, 1.387, 16.088], [6.242, 2.797, 15.95], [6.232, 4.245, 13.859], [4.159, 5.755, 9.709], [4.164, 7.229, 11.933], [6.242, 8.701, 11.817], [6.17, 10.057, 9.669], [4.15, 5.7, 13.972], [4.128, 7.134, 16.118], [6.254, 8.6, 15.989], [6.236, 10.136, 13.946], [0.003, 0.244, 18.361], [0.03, 1.69, 20.259], [1.954, 3.136, 20.198], [1.998, 4.546, 18.268], [0.027, 0.333, 22.251], [0.02, 1.656, 24.562], [2.031, 3.282, 24.744], [2.033, 4.563, 22.424], [0.095, 5.977, 18.389], [0.025, 7.5, 20.257], [1.938, 8.92, 20.268], [1.997, 10.377, 18.111], [0.011, 6.182, 22.252], [0.019, 7.468, 24.562], [2.039, 9.06, 24.59], [2.028, 10.453, 22.387], [4.16, 11.79, 18.208], [4.144, 1.662, 20.224], [6.383, 3.02, 20.289], [6.287, 4.473, 18.142], [4.136, 0.184, 22.373], [4.123, 1.675, 24.572], [6.263, 3.168, 24.592], [6.29, 4.574, 22.393], [4.023, 5.796, 18.283], [4.149, 7.513, 20.24], [6.398, 8.9, 20.254], [6.327, 10.38, 18.109], [4.153, 6.041, 22.374], [4.132, 7.494, 24.567], [6.274, 9.02, 24.595], [6.292, 10.467, 22.388], [-0.0, 0.319, 26.823], [0.034, 1.716, 28.759], [1.955, 3.163, 28.702], [2.012, 4.594, 26.759], [0.02, 0.355, 30.719], [-0.01, 1.646, 33.005], [2.131, 3.072, 33.154], [2.029, 4.564, 30.96], [0.117, 6.068, 26.814], [0.036, 7.47, 28.79], [1.939, 8.894, 28.896], [2.026, 10.463, 26.793], [0.007, 6.197, 30.797], [-0.002, 7.539, 33.054], [2.072, 9.054, 33.203], [2.028, 10.485, 30.99], [4.165, 11.92, 26.712], [4.14, 1.691, 28.796], [6.384, 3.034, 28.879], [6.265, 4.588, 26.779], [4.153, 0.199, 30.918], [4.174, 1.486, 33.198], [6.196, 3.105, 33.209], [6.299, 4.573, 31.022], [3.996, 5.924, 26.701], [4.14, 7.485, 28.785], [6.399, 8.839, 28.834], [6.301, 10.457, 26.773], [4.159, 6.02, 30.905], [4.169, 7.545, 33.035], [6.258, 9.078, 33.157], [6.302, 10.488, 30.916]]}, "run_times": ["r²SCAN+rVV10 relaxation of a strained layer in VASP, 2 runs (32 atoms): 2,676 to 3,240 s each on 16 vCPUs (AMD EPYC, Intel Xeon).", "r²SCAN and HSE06 levels of a strained layer in VASP, 2 runs (32 atoms): 1,167 to 2,997 s each on 16 vCPUs (AMD EPYC).", "r²SCAN levels of a strained layer, without and with spin–orbit coupling, in VASP, 2 runs (32 atoms): 386 to 1,156 s each on 16 vCPUs (AMD EPYC).", "r²SCAN relaxation of the superlattice in VASP (128 atoms): 4,538 s on 60 vCPUs (AMD EPYC)."]}